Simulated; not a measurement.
{"formula": "NiCu3", "space_group": "Pnma", "property": "Bader charges", "method": {"name": "r²SCAN, with Bader's analysis of the density", "program": "our DFT code", "known_error": "In our tests on over 100 crystals, our DFT code's and VASP's mean charges of an element differed by 0.01 e in the median, and by about 0.3 e at most, in perchlorates, where our DFT code's match a calculation with all the electrons."}, "notes": ["A Bader charge is not an oxidation state: in a salt it's usually smaller, and in an alloy it also counts how the atoms share the space.", "Our own script averages the atoms' charges, and gives any maximum of the density on a bond between two like atoms of a non-metal or metalloid to those atoms.", "Electrons between the atoms, as in an electride, count as an atom's unless the density has a maximum there."], "structure": {"cell": {"a": 4.328, "b": 8.221, "c": 5.009}, "sites": [["Ni", "4c", 0.0822, 0.25, 0.128], ["Cu", "4c", 0.0824, 0.25, 0.6242], ["Cu", "8d", 0.2477, 0.5006, 0.875]], "relaxed_in": "r²SCAN", "starting_structure": "a calculated one from the Alexandria database"}, "values": {"mean_charges_e": {"Ni": -0.08, "Cu": 0.03}, "mean_basin_volumes_Å3": {"Ni": 11.3, "Cu": 11.1}}, "ground_state": {"method": "r²SCAN", "program": "our DFT code", "energy_above_hull_meV_per_atom": 29, "magnetic_order": "none"}, "run_times": {"this_property": ["Our DFT code, r²SCAN single point with Bader charges (16 atoms, 500 k-points): 64 s on 16 vCPUs (Intel Xeon)."]}}